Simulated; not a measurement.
{"formula": "SrGeIrO6", "space_group": "P-31c", "property": "infrared spectrum", "method": {"name": "r²SCAN, from the harmonic vibrations at Γ and the Born charges, with those charges from Berry phases, and with the electronic permittivity in HSE06", "program": "dft", "known_error": "In our tests of r²SCAN on 200 measured infrared and Raman lines of 41 crystals, half of the frequencies were within 1.6% and nine in ten within 7%, soft ones worst, but no intensity was compared with a measurement; none of those tests was on a magnet."}, "notes": ["In our tests HSE06's electronic permittivity was 5% below the measured one in MnO, and 7 to 25% below PBEsol+U's in four oxides.", "By symmetry, the optical modes are 3A1g + 8Eg, seen in Raman spectra alone; 5A2u + 9Eu, seen in infrared spectra alone; and 4A1u + 5A2g, seen in neither.", "Only a few kinds of bond are examined in naming a mode's motion, so it may also stretch others.", "The magnetic order has less symmetry than the atoms, and the modes are averaged over its domains, so any splitting that it causes is left out.", "The lines are at their harmonic, transverse frequencies. Stability away from Γ wasn't calculated. Intensities are areas, averaged over directions and for a mole of the formula as it's written. A relative one has the largest as 100, and is null where symmetry forbids the line. Brackets give the direction of the field that is absorbed. Only the main shares of the kinetic energy are given.", "The values leave out spin–orbit coupling.", "The remaining notes are on the crystal's structure and ground state.", "The magnetic orders were compared without spin–orbit coupling, which is strong on Ir, and can change which is lowest.", "r²SCAN can choose the wrong magnetic order, or give one to a crystal that really has none."], "caution": "The crystal's structure or ground state is in some doubt; see the notes after the results.", "values": {"infrared_active_lines": 14, "strongest_line_cm-1": 502, "its_intensity_km_per_mol": 3756, "total_intensity_km_per_mol": 7539, "highest_polar_longitudinal_frequency_cm-1": 716, "lines": [{"frequency_cm-1": 60, "symmetry": "Eg", "relative_intensity": null, "raman_active": true, "kinetic_energy": "Ir 54%, O 26%, Ge 20%"}, {"frequency_cm-1": 90, "symmetry": "A2g", "relative_intensity": null, "raman_active": false, "kinetic_energy": "Ir 67%, O 24%"}, {"frequency_cm-1": 109, "symmetry": "Eu (⊥ c)", "relative_intensity": 0, "raman_active": false, "kinetic_energy": "Sr 99%"}, {"frequency_cm-1": 123, "symmetry": "Eu (⊥ c)", "relative_intensity": 4, "raman_active": false, "kinetic_energy": "Sr 80%"}, {"frequency_cm-1": 146, "symmetry": "A2u (∥ c)", "relative_intensity": 2, "raman_active": false, "kinetic_energy": "Sr 54%, Ir 27%"}, {"frequency_cm-1": 147, "symmetry": "A2u (∥ c)", "relative_intensity": 3, "raman_active": false, "kinetic_energy": "Ge 56%, Sr 16%"}, {"frequency_cm-1": 152, "symmetry": "A2g", "relative_intensity": null, "raman_active": false, "kinetic_energy": "Ge 74%, Ir 19%"}, {"frequency_cm-1": 191, "symmetry": "A1u", "relative_intensity": null, "raman_active": false, "kinetic_energy": "Sr 99%"}, {"frequency_cm-1": 218, "symmetry": "Eu (⊥ c)", "relative_intensity": 2, "raman_active": false, "kinetic_energy": "O 95%"}, {"frequency_cm-1": 231, "symmetry": "Eg", "relative_intensity": null, "raman_active": true, "kinetic_energy": "O 94%"}, {"frequency_cm-1": 267, "symmetry": "A2u (∥ c)", "relative_intensity": 0, "raman_active": false, "kinetic_energy": "O 79%"}, {"frequency_cm-1": 272, "symmetry": "A2g", "relative_intensity": null, "raman_active": false, "kinetic_energy": "O 90%"}, {"frequency_cm-1": 291, "symmetry": "Eu (⊥ c)", "relative_intensity": 43, "raman_active": false, "kinetic_energy": "Ge 61%, O 33%"}, {"frequency_cm-1": 294, "symmetry": "Eg", "relative_intensity": null, "raman_active": true, "kinetic_energy": "Ge 65%, O 26%"}, {"frequency_cm-1": 307, "symmetry": "A1u", "relative_intensity": null, "raman_active": false, "kinetic_energy": "O 100%"}, {"frequency_cm-1": 319, "symmetry": "Eu (⊥ c)", "relative_intensity": 9, "raman_active": false, "kinetic_energy": "O 62%, Ir 28%"}, {"frequency_cm-1": 319, "symmetry": "A1g", "relative_intensity": null, "raman_active": true, "kinetic_energy": "O 100%"}, {"frequency_cm-1": 324, "symmetry": "Eg", "relative_intensity": null, "raman_active": true, "kinetic_energy": "O 71%, Ir 25%"}, {"frequency_cm-1": 456, "symmetry": "Eu (⊥ c)", "relative_intensity": 6, "raman_active": false, "kinetic_energy": "O 97%", "motion": "stretches Ge–O"}, {"frequency_cm-1": 461, "symmetry": "Eg", "relative_intensity": null, "raman_active": true, "kinetic_energy": "O 99%", "motion": "stretches Ge–O"}, {"frequency_cm-1": 502, "symmetry": "Eu (⊥ c)", "relative_intensity": 100, "raman_active": false, "kinetic_energy": "O 90%", "motion": "stretches Ir–O and Ge–O"}, {"frequency_cm-1": 507, "symmetry": "Eg", "relative_intensity": null, "raman_active": true, "kinetic_energy": "O 90%", "motion": "stretches Ge–O and Ir–O"}, {"frequency_cm-1": 511, "symmetry": "A2u (∥ c)", "relative_intensity": 4, "raman_active": false, "kinetic_energy": "O 87%", "motion": "stretches Ge–O"}, {"frequency_cm-1": 521, "symmetry": "A2g", "relative_intensity": null, "raman_active": false, "kinetic_energy": "O 92%", "motion": "stretches Ge–O"}, {"frequency_cm-1": 590, "symmetry": "Eu (⊥ c)", "relative_intensity": 0, "raman_active": false, "kinetic_energy": "O 99%", "motion": "stretches Ir–O"}, {"frequency_cm-1": 598, "symmetry": "Eg", "relative_intensity": null, "raman_active": true, "kinetic_energy": "O 99%", "motion": "stretches Ir–O"}, {"frequency_cm-1": 633, "symmetry": "A1g", "relative_intensity": null, "raman_active": true, "kinetic_energy": "O 100%", "motion": "stretches Ge–O"}, {"frequency_cm-1": 634, "symmetry": "A1u", "relative_intensity": null, "raman_active": false, "kinetic_energy": "O 99%", "motion": "stretches Ge–O"}, {"frequency_cm-1": 649, "symmetry": "A2u (∥ c)", "relative_intensity": 18, "raman_active": false, "kinetic_energy": "O 87%", "motion": "stretches Ir–O"}, {"frequency_cm-1": 661, "symmetry": "Eu (⊥ c)", "relative_intensity": 7, "raman_active": false, "kinetic_energy": "O 95%"}, {"frequency_cm-1": 670, "symmetry": "Eg", "relative_intensity": null, "raman_active": true, "kinetic_energy": "O 95%", "motion": "stretches Ir–O and Ge–O"}, {"frequency_cm-1": 713, "symmetry": "A2g", "relative_intensity": null, "raman_active": false, "kinetic_energy": "O 86%", "motion": "stretches Ir–O"}, {"frequency_cm-1": 729, "symmetry": "A1u", "relative_intensity": null, "raman_active": false, "kinetic_energy": "O 100%", "motion": "stretches Ir–O"}, {"frequency_cm-1": 732, "symmetry": "A1g", "relative_intensity": null, "raman_active": true, "kinetic_energy": "O 100%", "motion": "stretches Ir–O"}]}, "structure": {"cell": {"a": 5.082, "c": 10.805}, "sites": [["Sr", "2b", 0, 0, 0], ["Ge", "2c", "1/3", "2/3", 0.25], ["Ir", "2d", "2/3", "1/3", 0.25], ["O", "12i", 0.0042, 0.3779, 0.1524]], "relaxed_in": "r²SCAN", "starting_structure": "a calculated one from the Alexandria database"}, "ground_state": {"method": "r²SCAN", "program": "dft", "energy_above_hull_meV_per_atom": 4, "magnetic_order": "antiferromagnetic", "kind_of_order_is_decided_in_this_method": false}, "notes_on_the_results": {"notes": ["The Born charges, as means over directions and each element's atoms, are 2.82 for Sr, 4.35 for Ge, 4.96 for Ir and −2.02 for O. A line's dipole needn't follow from the mean Born charges, since their principal values run from 2.35 to 3.76 for Sr, from 0.84 to 6.11 for Ge, from 3.32 to 5.78 for Ir and from −3.55 to −0.98 for O.", "The remaining notes are on the crystal's structure and ground state.", "The magnetic order is undecided, since the states that were compared may fill their orbitals differently.", "Without a U, the gap in r²SCAN of a compound with moments on an open d shell can be several times too narrow."]}, "run_times": {"this_property": ["r²SCAN finite-difference Γ-point phonons with their ground state (36 atoms, 90 k-points, spin-polarised): 44 min on 16 vCPUs (AMD EPYC).", "r²SCAN single point with Berry-phase polarisation, 28 runs (36 atoms, 160 k-points, spin-polarised): 63 s to 2.9 min each on 16 vCPUs (AMD EPYC), summing to 62 min.", "HSE06 single point (36 atoms, 20 k-points, spin-polarised): 87 s on 16 vCPUs (AMD EPYC).", "HSE06 DFPT permittivity and Born charges with their ground state (36 atoms, 20 k-points, further k-points of its own for the field's response, spin-polarised): 20 min on 32 vCPUs (AMD EPYC).", "Together these used 39 vCPU-hours."]}}